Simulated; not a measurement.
{"formula": "HfTiGa2", "space_group": "I4_1md", "property": "magnetic ordering temperature, exchange couplings and magnons", "method": {"name": "r²SCAN linear response, with a classical Monte Carlo", "program": "The DFT code and UppASD 6.0.2"}, "notes": ["The spins are turned slightly, with all the electrons free to relax, and the energy is mapped on E = −Σ J e·e over pairs of unit vectors, so a positive J favours parallel spins.", "The model leaves out anisotropy, which can hold a collinear order against a small gain.", "The Curie–Weiss temperature is much rougher than an ordering temperature, and can have the wrong sign where couplings compete.", "A coupling's neighbours are the number of such pairs that an atom of its first site has, on average.", "The values leave out spin–orbit coupling."], "caution": "Some of these results are doubtful; see the notes after them.", "structure": {"cell": {"a": 3.764, "c": 19.77}, "sites": [["Hf", "4a", 0, 0, 0], ["Ti", "4a", 0, 0, 0.3934], ["Ga", "4a", 0, 0, 0.5315], ["Ga", "4a", 0, 0, 0.8638]], "relaxed_in": "r²SCAN", "starting_structure": "a calculated one from the Open Quantum Materials Database"}, "values": {"neel_temperature_K": null, "mean_field_temperature_K": null, "curie_weiss_temperature_K": -119, "model_keeps_the_order": false, "magnon_bandwidth_meV": null, "mean_spins_with_what_they_induce_μB": {"Ti": 0.55}, "chief_couplings": [{"pair": "Ti–Ti", "distance_Å": 3.76, "neighbours": 2, "spins": "opposed", "J_meV": -12.4}, {"pair": "Ti–Ti", "distance_Å": 3.76, "neighbours": 2, "spins": "opposed", "J_meV": -4.9}, {"pair": "Ti–Ti", "distance_Å": 5.29, "neighbours": 2, "spins": "parallel", "J_meV": 0.5}, {"pair": "Ti–Ti", "distance_Å": 5.29, "neighbours": 2, "spins": "opposed", "J_meV": 0.2}, {"pair": "Ti–Ti", "distance_Å": 5.32, "neighbours": 4, "spins": "parallel", "J_meV": 0.7}, {"pair": "Ti–Ti", "distance_Å": 6.49, "neighbours": 6, "spins": "67% opposed", "J_meV": -0.5}, {"pair": "Ti–Ti", "distance_Å": 6.49, "neighbours": 2, "spins": "parallel", "J_meV": 0.0}, {"pair": "Ti–Ti", "distance_Å": 7.53, "neighbours": 2, "spins": "parallel", "J_meV": 1.2}, {"pair": "Ti–Ti", "distance_Å": 7.53, "neighbours": 2, "spins": "parallel", "J_meV": 0.1}, {"pair": "Ti–Ti", "distance_Å": 8.42, "neighbours": 4, "spins": "opposed", "J_meV": -0.9}, {"pair": "Ti–Ti", "distance_Å": 8.42, "neighbours": 4, "spins": "opposed", "J_meV": -0.3}, {"pair": "Ti–Ti", "distance_Å": 10.24, "neighbours": 6, "spins": "67% opposed", "J_meV": 0.6}, {"pair": "Ti–Ti", "distance_Å": 10.24, "neighbours": 2, "spins": "parallel", "J_meV": 0.2}]}, "ground_state": {"method": "r²SCAN", "program": "dft", "energy_above_hull_meV_per_atom": 42, "magnetic_order": "antiferromagnetic"}, "notes_on_the_results": {"notes": ["The state that began with all its spins parallel has lost its moments, and lies 10 meV per spin above this order in r²SCAN, which is far less than parallel spins do in the model. So its spins don't follow the model, and none of these values can be relied on.", "In this calculation it is a metal.", "All of one atom's couplings add up to: Ti +48.9 meV. In such a sum each counts as positive where it favours this order. The model fades them out between 12 and 24 Å, and each sum is of the faded ones, though the chief couplings are given whole. In the model, parallel spins lie 40 meV per spin above this order, with the structure held.", "Cooling periodic samples in UppASD finds nothing that counts as another order, but minimising the model's energy in our own scripts finds a coplanar state, such as a spiral, 0.19 meV per spin below this order. That gain is 0.8% of that state's energy. In that state the Ti–Ti pairs at 6.49 Å that are parallel in this order have a mean cosine of −0.04, and the Ti–Ti pairs at 6.49 Å that are opposed in this order have a mean cosine of −0.04.", "In a classical Monte Carlo (UppASD) a sample that wasn't shaped for the lower state orders at 90 K, against 188 K in mean field. Since that state isn't the collinear order that was calculated, neither of its temperatures is given as a value. Couplings from small turns may not hold so far from the calculated order, so they suggest only that turning some spins would lower it. In two directions or three the order has next to no stiffness against a slow twist, since its couplings are weak there, or cancel. The Monte Carlo's figure then rests on what little holds the order together, and on the shape of the sample that was simulated, so it isn't given as a value. Whether and where the real crystal orders would also depend on quantum fluctuations and on the anisotropy, which is left out.", "The response is on a k-mesh of 360 points, with a smearing of 0.1 eV.", "A metal's distant couplings converge slowly. In our test on 142 metals of up to 16 atoms, by the force theorem, a k-mesh 1.5 times as fine, with the couplings faded out by 36 Å, changed the mean-field temperature by a median 1%. It changed those stiffnesses and magnon speeds that we would give as values by a median 3%, and one in ten by over 14%, and it reversed the order's stability against small turns in 9 of the metals.", "The remaining notes are on the crystal's structure and ground state.", "Only some starts reach its moments, and DFT often gives such a metal moments that the real one lacks, so this one's may not be real."]}, "run_times": {"this_property": ["r²SCAN single point (16 atoms, 60 k-points, spin-polarised, light settings): 93 s on 4 vCPUs (Intel Xeon).", "r²SCAN single point with exchange couplings (16 atoms, 360 k-points, spin-polarised): 28 min on 60 vCPUs (Intel Xeon).", "UppASD, classical Heisenberg Monte Carlo temperature scan with the model's ground state (4 spins and 1,692 couplings per cell, supercells of some thousands of spins): 9.8 min on 2 vCPUs (AMD EPYC).", "Together these used 28 vCPU-hours."]}}